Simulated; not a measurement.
{"formula": "Na3OCl", "space_group": "Pm-3m", "property": "dielectric response", "method": {"name": "r²SCAN perturbation theory, at 0 K", "program": "dft", "known_error": "In our tests against measurements, in r²SCAN, electronic permittivities of main-group and closed-shell compounds were typically 4% too high (65 crystals), and static ones under 20 were 4% off (85, mostly measured at room temperature)."}, "notes": ["The indices and the reflectance, at normal incidence, hold well below the gap and above the vibrations, and the polarisability is by Clausius and Mossotti's relation.", "Tensors have x along a and y in the plane of a and b, and a Born tensor is that of the atom at its site's listed position, with a row for each direction of the field.", "The listed frequencies are harmonic, at Γ and transverse, with each degenerate set given once. Stability away from Γ wasn't calculated.", "The remaining notes are on the crystal's structure and ground state.", "The gap in r²SCAN is typically 20 to 30% too narrow, by our tests."], "structure": {"cell": {"a": 4.466}, "sites": [["Na", "3c", 0, 0.5, 0.5], ["O", "1b", 0.5, 0.5, 0.5], ["Cl", "1a", 0, 0, 0]], "relaxed_in": "r²SCAN", "starting_structure": "a measured one from the Crystallography Open Database"}, "values": {"static_permittivity": 14.5, "electronic_permittivity": 2.65, "ionic_permittivity": 11.9, "refractive_index": 1.63, "principal_refractive_indices": [1.629, 1.629, 1.629], "birefringence": 0.0, "reflectance_below_the_gap": 0.057, "electronic_polarisability_Å3_per_formula_unit": 7.56, "static_permittivity_tensor": [[14.5, 0, 0], [0, 14.5, 0], [0, 0, 14.5]], "electronic_permittivity_tensor": [[2.65, 0, 0], [0, 2.65, 0], [0, 0, 2.65]], "born_charges_e": [{"site": "Na", "mean": 1.01, "tensor": [[0.88, 0, 0], [0, 1.08, 0], [0, 0, 1.08]]}, {"site": "O", "mean": -1.8}, {"site": "Cl", "mean": -1.23}], "infrared_active_frequencies_cm-1": [79, 223, 421], "permittivity_that_each_adds": [10.6, 0.64, 0.63], "other_optical_frequencies_cm-1": [91], "highest_polar_longitudinal_frequency_cm-1": 478}, "ground_state": {"method": "r²SCAN", "program": "dft", "energy_above_hull_meV_per_atom": 7, "magnetic_order": "none"}, "notes_on_the_results": {"notes": ["Of the 11.9 that the ions add to the mean permittivity, 10.6 comes from the vibration at 79 cm⁻¹ (kinetic energy 65% Cl and 35% Na). The polar vibrations' mean frequency, weighted by what each adds and taken over inverse squares, is 83 cm⁻¹.", "The lowest optical vibration's kinetic energy is 65% Cl and 35% Na, and the highest one's 60% O and 40% Na.", "The structure's symmetry forbids piezoelectricity."]}, "run_times": {"this_property": ["r²SCAN DFPT Γ-point phonons, permittivity and Born charges with their ground state (5 atoms, 256 k-points, further k-points of its own for the field's response): 31 s on 4 vCPUs (AMD EPYC)."]}}